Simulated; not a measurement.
{"material": "AlN with In on 33.3% of the cation sites, as a (0001) film at +1% biaxial strain", "series": ["AlN with 16 X on cation sites, in a cell of 48 formula units, as a film at +1% strain: the element X changes", "AlN with n In on cation sites, in a cell of 48 formula units, as a film at +1% strain: the number n changes", "AlN with 16 In on cation sites, in a cell of 48 formula units, as a film: the strain changes"], "method": "Plane-wave PAW DFT in our DFT code, with static nuclei, in a neutral periodic cell of 48 formula units, Al32In16N48. Structures were searched with the learned potential PET-MAD, which also proposed the steps, and relaxed on r²SCAN+rVV10's forces at the k-point (¼, ¼, ¼). Values in r²SCAN, PBEsol and LDA are each relaxed again in that functional, on its own lattice, and HSE06's are single points on the r²SCAN+rVV10 structures. Energies, gaps and charges are taken on four k-points that include Γ, after a search for lower electronic states, which also tries spin in the main method, and in the others if the gap is narrow. A gap is between the last filled and the first empty level there, a defect's included. The smooth cutoff is centred at 570 eV, or 510 eV in HSE06. The film is a bulk cell with no surfaces, whose plane is held at this strain from the same composition's stress-free wurtzite phase (positive is tensile). Its height is free. The cations are in one fixed quasi-random arrangement. Coordinations are Hoppe's effective ones, with their weighted bond lengths. The dopants' and vacancies' sites aren't searched again in the reversed state, so it can differ in energy. Uniform reversal is a climbing elastic band on which the columns of atoms along c are held in step. The atoms are otherwise free. A barrier is its top over the starting state. That top wasn't tested for a second unstable direction, so a lower way may lie beside it. The polarisation is half the charge that a reversal moves along c, by Berry phases. Those phases, and the images' and the reversed state's energies, are at (¼, ¼, ¼). The steepest slope is the field along c at which the band's own path would run downhill throughout. Nothing is relaxed in a field, so it only estimates the intrinsic coercive field. Real films switch by nuclei and moving walls, at lower fields. The free path holds no atoms, and its barrier depends on the cell's size. It was searched with PET-MAD, on which its way between the saddles rests. The other methods have only the saddle that is highest in the main one.", "known_errors": ["The checks against measurements give mean differences, for r²SCAN+rVV10 unless another method is named. Our marks were set beforehand. A value's is in brackets, and changes between compositions or stresses have to be within 50% of their size, with 80% going the right way.", "The polarisation, against the remanent one of AlScN, AlBN, AlYN, AlGdN, GaScN and ZnMgO films: 7% off on 15 values (mark 10%); the changes are 37% off; 6 of 6 go the right way. This met our marks.", "The steepest slope of a uniform reversal's energy against its polarisation, in stress-free cells, against alloy films' coercive fields: 4.0 times as large on 9 values (mark 50%). This missed our marks. In clamped AlScN it's 6 times. Films switch by nuclei and moving walls.", "That slope's relative changes, against those of coercive fields: the changes are 39% off; 12 of 14 go the right way. This met our marks.", "Barriers have no measured values. Other dopants weren't checked, nor the effects of vacancies.", "VASP's r²SCAN+rVV10 differs by 1% on 6 barriers (of 228 meV per formula unit on average).", "In undoped crystals, on 24 barriers (of 409 meV per formula unit on average), the differences from the RPA are 3% for r²SCAN+rVV10, 4% for r²SCAN, 8% for PBEsol, 4% for LDA and 2% for HSE06.", "The free path is searched twice, the second time harder, and the lower sound one is kept. ", "Our DFT code warns that the Berry phases' mesh is coarse, but 2×2×4 k-points changed 7 polarisations by 0.2% at most.", "Another quasi-random arrangement of the dopants changed 12 uniform barriers by 4% on average, and 19 meV per formula unit at most."], "starting_state": {"r²SCAN+rVV10": {"a_A": 3.274, "c_A": 5.192, "c_over_a": 1.586, "mean_u": 0.3828, "least_and_most_buckling_of_a_column_A": [0.42, 0.73], "volume_per_cation_site_A3": 24.1, "by_element": {"Al": {"coordination": 4.0, "bond_A": 1.918, "bader_charge_e": 2.49}, "In": {"coordination": 4.0, "bond_A": 2.137, "bader_charge_e": 1.55}, "N": {"coordination": 3.7, "bond_A": 1.96, "bader_charge_e": -2.18}}, "mean_stress_in_the_plane_GPa": 3.8}, "gap_eV": {"r²SCAN+rVV10": 2.39, "HSE06": 3.16}}, "uniform_reversal": {"by the layered hexagonal structure": {"motion": "Each buckled layer flattens, and buckles the other way.", "barrier_meV_per_formula_unit": {"r²SCAN+rVV10": 457.1, "r²SCAN": 457.4, "PBEsol": 429.2, "LDA": 444.7, "HSE06": 454.2}, "polarisation_uC_per_cm2": {"r²SCAN+rVV10": 121.2, "r²SCAN": 120.9, "PBEsol": 121.0, "LDA": 123.1}, "steepest_slope_as_a_field_there_and_back_MV_per_cm": {"r²SCAN+rVV10": [36.7, 37.2], "r²SCAN": [37.0, 37.5], "PBEsol": [34.3, 34.7], "LDA": [35.8, 36.3]}, "reversed_state's_energy_meV_per_formula_unit": {"r²SCAN+rVV10": -0.2, "r²SCAN": -0.1, "PBEsol": -0.2, "LDA": -0.2}, "r²SCAN+rVV10": {"anions'_mean_travel_against_the_cations_A": 1.217, "effective_charge_of_an_anion_over_that_travel_e": -3.0, "images": {"charge_switched_uC_per_cm2": [0.0, 5.5, 15.7, 33.1, 57.8, 88.2, 122.1, 155.8, 186.0, 210.2, 227.0, 237.0, 242.5], "energy_meV_per_formula_unit": [0.0, 14.8, 62.0, 151.9, 283.9, 406.9, 457.5, 407.1, 283.2, 152.3, 63.1, 15.1, -0.2], "largest_force_left_eV_per_A": 0.02}}, "top": {"r²SCAN+rVV10": {"a_A": 3.274, "c_A": 4.821, "c_over_a": 1.472, "mean_u": 0.5007, "least_and_most_buckling_of_a_column_A": [-0.01, 0.0], "volume_per_cation_site_A3": 22.38, "by_element": {"Al": {"coordination": 3.4, "bond_A": 1.847, "bader_charge_e": 2.51}, "In": {"coordination": 3.7, "bond_A": 2.072, "bader_charge_e": 1.62}, "N": {"coordination": 3.2, "bond_A": 1.888, "bader_charge_e": -2.21}}, "mean_stress_in_the_plane_GPa": -19.3}, "gap_eV": {"r²SCAN+rVV10": 2.16, "HSE06": 2.9}}}}, "lowest_free_path_found": {"search": "PET-MAD relaxed 10 paths, towards 1 reversed state. The one that was kept, by its r²SCAN+rVV10 top, began as the route by the layered hexagonal structure, taken by single columns. It has 20 high summits in PET-MAD, of which r²SCAN+rVV10 refined 1.", "barrier_meV_per_formula_unit": {"r²SCAN+rVV10": 88.6, "r²SCAN": 83.4, "PBEsol": 85.3, "LDA": 90.0, "HSE06": 82.2}, "r²SCAN+rVV10": {"barrier_eV_per_cell": 4.25, "barrier_over_the_lowest_uniform_one": 0.19, "columns_at_the_top": {"under a fifth of the way": 10, "on their way": 1, "over four fifths of the way": 13}}, "top": {"r²SCAN+rVV10": {"a_A": 3.274, "c_A": 5.293, "c_over_a": 1.617, "mean_u": 0.5139, "least_and_most_buckling_of_a_column_A": [-0.78, 0.73], "volume_per_cation_site_A3": 24.57, "by_element": {"Al": {"coordination": 3.9, "bond_A": 1.908, "bader_charge_e": 2.49}, "In": {"coordination": 4.0, "bond_A": 2.134, "bader_charge_e": 1.56}, "N": {"coordination": 3.6, "bond_A": 1.953, "bader_charge_e": -2.18}}, "mean_stress_in_the_plane_GPa": 2.8}, "gap_eV": {"r²SCAN+rVV10": 2.09, "HSE06": 2.84}}}, "changes": {"from": "AlN with In on 33.3% of the cation sites, as a (0001) film at 0% biaxial strain", "the barrier to uniform reversal by the layered hexagonal structure, in meV per formula unit": {"r²SCAN+rVV10": -65.8, "r²SCAN": -62.3, "PBEsol": -64.9, "LDA": -68.5, "HSE06": -63.3, "methods_agree_on_the_sign": "yes"}, "the barrier on the lowest free path found, in meV per formula unit": {"r²SCAN+rVV10": -7.2, "r²SCAN": -5.8, "PBEsol": -8.4, "LDA": -9.2, "HSE06": -5.5, "methods_agree_on_the_sign": "yes"}, "the polarisation that reverses by the layered hexagonal structure, in μC/cm²": {"r²SCAN+rVV10": -4.5, "r²SCAN": -4.4, "PBEsol": -4.5, "LDA": -4.7, "methods_agree_on_the_sign": "yes"}}, "r²SCAN+rVV10_structure_at_the_top_by_the_layered_hexagonal_structure": {"cell_A": [[9.822, 0.0, 0.0], [0.0, 11.342, 0.0], [0.0, 0.0, 9.641]], "fractional_positions": {"Al": "0.9982 0.0177 0.9962; 0.1595 0.2476 0.9731; 0.9961 0.1649 0.2512; 0.9935 0.0032 0.4511; 0.1610 0.2479 0.4702; 0.9932 0.1636 0.6923; 0.1551 0.4106 0.7108; 0.9966 0.6763 0.2186; 0.1612 0.9267 0.2265; 0.9916 0.4987 0.4826; 0.9896 0.6659 0.7140; 0.1556 0.9226 0.7183; 0.3346 0.1680 0.2301; 0.5043 0.4086 0.2263; 0.5064 0.2479 0.4718; 0.3347 0.4968 0.9680; 0.5034 0.7397 0.9378; 0.5037 0.9265 0.2258; 0.5114 0.7499 0.4959; 0.5094 0.9134 0.7127; 0.8378 0.2475 0.9668; 0.6666 0.1627 0.2483; 0.6724 0.9975 0.4803; 0.8308 0.2490 0.4748; 0.6767 0.1608 0.7002; 0.8362 0.4108 0.7063; 0.6675 0.4990 0.9600; 0.8317 0.9228 0.2402; 0.6745 0.5012 0.4783; 0.8312 0.7522 0.4807; 0.6771 0.6672 0.7103; 0.8413 0.9210 0.7049", "In": "0.1624 0.4109 0.2247; 0.9985 0.4887 0.9582; 0.1650 0.7581 0.9699; 0.1564 0.7518 0.4668; 0.3379 0.9967 0.9735; 0.5045 0.2547 0.9735; 0.3405 0.0008 0.4708; 0.3267 0.1647 0.7208; 0.5077 0.4166 0.7170; 0.3374 0.6712 0.2177; 0.3352 0.4924 0.4685; 0.3237 0.6685 0.7168; 0.6691 0.0006 0.9667; 0.8325 0.4114 0.2263; 0.8271 0.7572 0.9641; 0.6674 0.6716 0.2253", "N": "0.9913 0.0063 0.2349; 0.1627 0.2303 0.2385; 0.9959 0.1653 0.4719; 0.1467 0.4097 0.4711; 0.0001 0.0048 0.7133; 0.1457 0.2518 0.7062; 0.9984 0.1751 0.9725; 0.1820 0.4047 0.9662; 0.9973 0.5206 0.2309; 0.1516 0.7598 0.2205; 0.9807 0.6575 0.4986; 0.1536 0.9299 0.4388; 0.9971 0.4960 0.7114; 0.1439 0.7644 0.7166; 0.9964 0.6625 0.9358; 0.1498 0.9335 0.0068; 0.3408 0.0033 0.2256; 0.5029 0.2459 0.2345; 0.3344 0.1853 0.4659; 0.5217 0.4082 0.4732; 0.3294 0.9793 0.7195; 0.5170 0.2355 0.7106; 0.3200 0.1752 0.9854; 0.5025 0.4333 0.9692; 0.3482 0.4901 0.2140; 0.5024 0.7740 0.2182; 0.3489 0.6752 0.4716; 0.5192 0.9098 0.5016; 0.3149 0.4872 0.7234; 0.5159 0.7477 0.7162; 0.3435 0.6592 0.9634; 0.5050 0.8978 0.9378; 0.6657 0.0004 0.2396; 0.8323 0.2339 0.2449; 0.6675 0.1613 0.4682; 0.8329 0.4130 0.4779; 0.6764 0.0001 0.7080; 0.8331 0.2473 0.6974; 0.6831 0.1738 0.9807; 0.8151 0.4039 0.9555; 0.6537 0.4953 0.2294; 0.8471 0.7632 0.2382; 0.6701 0.6656 0.4792; 0.8357 0.9174 0.4699; 0.6886 0.5078 0.7093; 0.8304 0.7591 0.7075; 0.6576 0.6564 0.9570; 0.8535 0.9295 0.9763"}}, "run_times": ["one route's r²SCAN+rVV10 relaxations and elastic bands in our DFT code, with starts and steps from PET-MAD (96 atoms): 1,216 s on 8 vCPUs (Intel Xeon).", "a search for paths with PET-MAD, and its r²SCAN+rVV10 saddles in our DFT code, 2 runs (96 atoms): 2,048 to 4,560 s each on 16 vCPUs (AMD EPYC).", "r²SCAN+rVV10 single points in our DFT code, with a search for lower electronic states and Bader charges (96 atoms): 274 s on 8 vCPUs (AMD EPYC).", "the phases, bands and saddle relaxed again in r²SCAN, in our DFT code, with steps from PET-MAD (96 atoms): 1,196 s on 8 vCPUs (Intel Xeon).", "r²SCAN single points in our DFT code, with a search for lower electronic states (96 atoms): 68 s on 8 vCPUs (Intel Xeon).", "the phases, bands and saddle relaxed again in PBEsol, in our DFT code, with steps from PET-MAD (96 atoms): 275 s on 8 vCPUs (Intel Xeon).", "PBEsol single points in our DFT code, with a search for lower electronic states (96 atoms): 53 s on 8 vCPUs (AMD EPYC).", "the phases, bands and saddle relaxed again in LDA, in our DFT code, with steps from PET-MAD (96 atoms): 366 s on 8 vCPUs (Intel Xeon).", "LDA single points in our DFT code, with a search for lower electronic states (96 atoms): 104 s on 8 vCPUs (Intel Xeon).", "HSE06 single points in our DFT code, with a search for lower electronic states (96 atoms): 524 s on 16 vCPUs (AMD EPYC).", "r²SCAN+rVV10 single points in our DFT code, with a search for lower electronic states and Berry phases (96 atoms): 606 s on 8 vCPUs (Intel Xeon).", "r²SCAN single points in our DFT code, with a search for lower electronic states and Berry phases (96 atoms): 294 s on 8 vCPUs (Intel Xeon).", "PBEsol single points in our DFT code, with a search for lower electronic states and Berry phases (96 atoms): 164 s on 8 vCPUs (Intel Xeon).", "LDA single points in our DFT code, with a search for lower electronic states and Berry phases (96 atoms): 138 s on 8 vCPUs (Intel Xeon)."]}